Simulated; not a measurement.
{"subject": "A step of wet etching: the Si–Si bond of Si(SiH₃)₂(OH)–SiH₃, attacked in water by NH₂O⁻, with 3 further water molecules", "context": "The cluster is a free molecule that stands for one site of silicon, with no lattice to hold it. The etchant is met in alkalis with hydroxylamine. Clusters and etchants are crossed systematically, so this needn't be a workable etch, and one step's rate isn't a film's etch rate.", "cluster_smiles": "O[Si:1]([SiH3])([SiH3])[SiH3:2]", "etchant_smiles": "[O-:3]N", "numbered_atoms": "1 is the centre, 2 leaves it, and 3 or an atom like it attacks. Protons on N, O, S and halogens are free to move, so the names are of the starting forms.", "total_charge": -1, "method": {"search": "A learned potential (OrbMol-v2), with a correction for the solvent that we fitted to DFT, searched at random for the complexes, intermediates and saddles, with protons passing directly or by way of the other molecules. It kept only paths on which the named etchant breaks the named bond, though a water may bind the centre too, and which leave the cluster's other bonds whole. So an attack by another of the molecules, on another bond or on a capping group may be faster. Most of that search ran on a quicker network that we taught to copy the potential, which then refined the lowest. All structures are closed shells, so no path by way of radicals, or of the solid's own electrons and holes, was searched.", "structures_and_vibrations": "B3LYP-D4 in PySCF, in a C-PCM continuum of water with SMD's radii (but at least 2 Å for metals), then converged the lowest candidates, followed each saddle downhill to both its ends by relaxations in short steps, and gave the vibrations, by differences of its forces. Its basis is def2-SVP on H to F, and def2-TZVP on heavier atoms without the main groups' f functions, with diffuse functions on N, chalcogens and halogens. Every structure, vibration and energy here is from DFT or beyond. ", "energies": "Final energies are single points by PySCF, in the def2-TZVPD basis with density fitting, in SMD's continuum of water at 25 °C, with SMD18's radii for Br and I and at least 2 Å for each metal. Elements past Kr have def2's scalar-relativistic core potentials, and there is no other relativity, no spin–orbit coupling and no counterpoise correction. The second continuum is C-PCM, with 1.2 times the van der Waals radii (1.32 Å for H, and at least 2.4 Å for metals) and no surface tensions. The values in a vacuum are on the same structures. There most ions with two or more negative charges don't bind their last electrons, which only the basis holds in. CCSD(T) is a composite estimate of its basis limit in a vacuum, with ωB97M-V's solvation energy added: Hartree–Fock in quadruple zeta, MP2's correlation extrapolated from triple and quadruple zeta (both by PySCF), and Psi4's DLPNO-CCSD(T) less its local MP2 in triple zeta, with its normal cut-offs, but for a tight one on pairs and looser ones on triples. The bases are jun-cc-pV(n+d)Z for H, B to F and Al to Cl, cc-pwCVnZ for the d block, and aug-cc-pwCVnZ less its highest diffuse shell for the heavier p block, with core potentials from Cu on. The d block's outer cores and the heavier p block's d shells are correlated, and other cores are frozen. On 14 small reactions of ours, the local approximation was 0.014 eV (0.6% of their mean size) from canonical CCSD(T) on average, and at most 0.04 eV (3%), and bound every complex a little too weakly.", "charges_and_bond_orders": "Charges, Wiberg's bond orders (both in intrinsic atomic orbitals) and frontier levels are ωB97M-V's in SMD. Atoms are numbered by their lines in that point's own structure, and angles are in degrees.", "free_energies": "A free energy adds to each method's energy the zero-point and thermal terms of a rigid rotor and harmonic oscillator, with Grimme's free-rotor entropy for soft modes, at 1 mol/L. Each state is the lowest arrangement that was found for it, with no symmetry number or entropy of conformers, so values are for one bond. Changes of conformer and of hydrogen bonds, the moves of protons away from an intermediate's centre or within the reactants' and products' complexes, and a metal's uptake of water are all taken to be fast.", "barriers_and_rates": "The barrier is the largest rise in free energy along the path, from the separate reactants, their complex, or any intermediate that is reached before that rise's top. B3LYP-D4, with estimated thermal terms, judges which minima off the path are so reached. But where such a minimum seemed deep enough to raise the barrier, and its way in lay within about 30 kJ/mol of that top, ωB97M-V at 25 °C settles it for all methods. Every method's barrier is along the path that is lowest by ωB97M-V, which needn't be its own lowest. Rates are Eyring's, with no tunnelling or recrossing. The continuum is that of pure water at 25 °C at every temperature, which is a rough stand-in for a hot or concentrated bath, and its own entropy is counted in the energy. Bringing molecules together costs a gas's entropy here, so a barrier from the separate reactants probably grows too fast with temperature, by roughly 15 kJ/mol in 100 K, and these rates give no reliable activation energy."}, "known_errors": "These calculations missed their check against measurements, in every method. On 31 measured rates of molecules in water, ωB97M-V's barriers are 13 kJ/mol (17%) off on average, which is over a hundredfold in rate. It orders 49 of 53 clearly different pairs of molecules' rates rightly, but its differences are about as far off as the measured ones are large. Against 19 etch rates of Si, Ge and their compounds, each taken as one site's barrier, it's 27 kJ/mol (30%) off, and orders only 16 of 21 clear pairs rightly, so it doesn't predict selectivities. Its 22 activation energies are 30 kJ/mol (51%) too low on average. No molecule tested an oxidation, fluoride's attack on Si, or any bond of Si or Ge but Si–O, and nothing tested HfO₂, ZrO₂, a low-k film or any III–V compound but AlN. For Si–Si and Si–H bonds, ωB97M-V's barriers are 4 kJ/mol (5%) off on average against five etch rates of silicon, in baths with no oxidant. In our own tests, three new searches in place of the one, with an earlier and less thorough way of following them up, moved 102 barriers by 4 kJ/mol (6%) on average, 13 of them by over 10, and by at most 26. Converging and vibrating the structures again in a triple-zeta basis on every atom moved 21 smaller cases' barriers by 1.2 kJ/mol (1.4%) on average, and by at most 4. The forces leave out the grid's response. Adding it, on a finer grid, moved 34 structures' free energies by 0.3 kJ/mol on average (0.4% of a typical barrier), and by at most 3.", "separate_reactants": {"about": "The zero of every level is the cluster alone at 1 mol/L, and the etchant together with its waters at 1 mol/L, each in the continuum. The etchant's waters are arranged as in a further search, for forms with fewer hydrogen bonds, whose softer vibrations lower the free energy. ", "cluster": {"centre": "Si2", "centre's_charge": 0.52, "centre's_neighbours": [{"atoms": "Si2–Si5", "group": "SiH₃, which leaves", "length_ang": 2.355, "bond_order": 0.95, "charge": 0.36}, {"atoms": "Si2–O1", "group": "OH", "length_ang": 1.682, "bond_order": 0.74, "charge": -0.9, "hydrogen_bonds_accepted": 0, "angle_from_the_leaving_atom": 111}, {"atoms": "Si2–Si3", "group": "SiH₃", "length_ang": 2.348, "bond_order": 0.97, "charge": 0.39, "angle_from_the_leaving_atom": 110}, {"atoms": "Si2–Si4", "group": "SiH₃", "length_ang": 2.355, "bond_order": 0.95, "charge": 0.36, "angle_from_the_leaving_atom": 109}], "highest_filled_eV": -9.275, "lowest_empty_eV": 0.667}, "etchant_with_its_waters": {"molecules": "H₂NO⁻ + 3 H₂O", "highest_filled_eV": -8.154, "imaginary_modes_counted_as_real_per_cm": ["20i"]}}, "mechanism": "associative: the centre takes a new group, and the bond breaks afterwards", "lowest_path_found": [{"point": "the reactants' complex", "molecules": "Si₄H₉O⁻ + H₃NO + 3 H₂O", "free_energy_at_25_C_kJ_per_mol": {"ωB97M-V": -15.0, "PBE0-D3(BJ)": -18.4, "r²SCAN-D4": -18.7, "LC-ωPBE-D3(BJ)": -13.0, "ωB97M-V in C-PCM": -17.8}, "energy_without_thermal_terms_by_ωB97M-V_kJ_per_mol": -88.9, "centre": "Si2", "centre's_charge": 0.56, "centre's_neighbours": [{"atoms": "Si2–Si5", "group": "SiH₃, which leaves", "length_ang": 2.361, "bond_order": 0.93, "charge": 0.32}, {"atoms": "Si2–O1", "group": "O", "length_ang": 1.624, "bond_order": 0.88, "charge": -1.01, "hydrogen_bonds_accepted": 3, "angle_from_the_leaving_atom": 113}, {"atoms": "Si2–Si3", "group": "SiH₃", "length_ang": 2.361, "bond_order": 0.93, "charge": 0.32, "angle_from_the_leaving_atom": 106}, {"atoms": "Si2–Si4", "group": "SiH₃", "length_ang": 2.361, "bond_order": 0.93, "charge": 0.31, "angle_from_the_leaving_atom": 106}]}, {"point": "saddle 1", "what": "Between the two ends of its descents, Si2–O6 forms and H11 moves from N7 to O1.", "unstable_mode_per_cm": "100i", "that_mode_mostly_changes": ["Si2–O6"], "free_energy_at_25_C_kJ_per_mol": {"ωB97M-V": 19.1, "PBE0-D3(BJ)": 23.1, "r²SCAN-D4": 17.5, "LC-ωPBE-D3(BJ)": 26.0, "ωB97M-V in C-PCM": 17.4}, "energy_without_thermal_terms_by_ωB97M-V_kJ_per_mol": -58.8, "centre": "Si2", "centre's_charge": 0.6, "centre's_neighbours": [{"atoms": "Si2–Si5", "group": "SiH₃, which leaves", "length_ang": 2.345, "bond_order": 0.94, "charge": 0.35}, {"atoms": "Si2–O1", "group": "OH", "length_ang": 1.684, "bond_order": 0.73, "charge": -0.9, "hydrogen_bonds_accepted": 1, "angle_from_the_leaving_atom": 118}, {"atoms": "Si2–Si3", "group": "SiH₃", "length_ang": 2.391, "bond_order": 0.88, "charge": 0.27, "angle_from_the_leaving_atom": 103}, {"atoms": "Si2–Si4", "group": "SiH₃", "length_ang": 2.349, "bond_order": 0.94, "charge": 0.32, "angle_from_the_leaving_atom": 111}, {"atoms": "Si2–O6", "group": "O(N)", "length_ang": 2.329, "bond_order": 0.18, "charge": -0.63, "hydrogen_bonds_accepted": 2, "angle_from_the_leaving_atom": 78}]}, {"point": "intermediate 1", "what": "an adduct", "molecules": "Si₄H₁₂NO₂⁻ + 3 H₂O", "free_energy_at_25_C_kJ_per_mol": {"ωB97M-V": -0.7, "PBE0-D3(BJ)": 6.5, "r²SCAN-D4": 2.3, "LC-ωPBE-D3(BJ)": 10.6, "ωB97M-V in C-PCM": -2.4}, "energy_without_thermal_terms_by_ωB97M-V_kJ_per_mol": -78.0, "centre": "Si2", "centre's_charge": 0.72, "centre's_neighbours": [{"atoms": "Si2–Si5", "group": "SiH₃, which leaves", "length_ang": 2.352, "bond_order": 0.93, "charge": 0.3}, {"atoms": "Si2–O1", "group": "OH", "length_ang": 1.718, "bond_order": 0.65, "charge": -0.89, "hydrogen_bonds_accepted": 1, "angle_from_the_leaving_atom": 118}, {"atoms": "Si2–Si3", "group": "SiH₃", "length_ang": 2.474, "bond_order": 0.77, "charge": 0.18, "angle_from_the_leaving_atom": 93}, {"atoms": "Si2–Si4", "group": "SiH₃", "length_ang": 2.365, "bond_order": 0.9, "charge": 0.28, "angle_from_the_leaving_atom": 112}, {"atoms": "Si2–O6", "group": "O(N)", "length_ang": 1.884, "bond_order": 0.41, "charge": -0.62, "hydrogen_bonds_accepted": 2, "angle_from_the_leaving_atom": 96}]}, {"point": "saddle 2", "what": "Between the two ends of its descents, Si2–Si5 breaks.", "unstable_mode_per_cm": "48i", "that_mode_mostly_changes": ["Si2–Si5"], "free_energy_at_25_C_kJ_per_mol": {"ωB97M-V": 21.3, "PBE0-D3(BJ)": 34.4, "r²SCAN-D4": 33.4, "LC-ωPBE-D3(BJ)": 43.2, "ωB97M-V in C-PCM": 17.3}, "energy_without_thermal_terms_by_ωB97M-V_kJ_per_mol": -46.4, "centre": "Si2", "centre's_charge": 1.01, "centre's_neighbours": [{"atoms": "Si2–Si5", "group": "SiH₃, which leaves", "length_ang": 3.576, "bond_order": 0.09, "charge": -0.27}, {"atoms": "Si2–O1", "group": "OH", "length_ang": 1.681, "bond_order": 0.68, "charge": -0.87, "hydrogen_bonds_accepted": 2, "angle_from_the_leaving_atom": 67}, {"atoms": "Si2–Si3", "group": "SiH₃", "length_ang": 2.349, "bond_order": 0.94, "charge": 0.35, "angle_from_the_leaving_atom": 74}, {"atoms": "Si2–Si4", "group": "SiH₃", "length_ang": 2.357, "bond_order": 0.92, "charge": 0.31, "angle_from_the_leaving_atom": 82}, {"atoms": "Si2–O6", "group": "O(N)", "length_ang": 1.684, "bond_order": 0.71, "charge": -0.64, "hydrogen_bonds_accepted": 0, "angle_from_the_leaving_atom": 167}]}, {"point": "intermediate 2", "what": "an intermediate with the bond broken and a new group on the centre", "molecules": "Si₃H₉NO₂ + SiH₃⁻ + 3 H₂O", "free_energy_at_25_C_kJ_per_mol": {"ωB97M-V": 7.7, "PBE0-D3(BJ)": 20.6, "r²SCAN-D4": 15.9, "LC-ωPBE-D3(BJ)": 32.9, "ωB97M-V in C-PCM": 1.6}, "energy_without_thermal_terms_by_ωB97M-V_kJ_per_mol": -61.7, "centre": "Si2", "centre's_charge": 1.01, "centre's_neighbours": [{"atoms": "Si2–Si5", "group": "SiH₃, which leaves", "length_ang": 4.051, "bond_order": 0, "charge": -0.23}, {"atoms": "Si2–O1", "group": "OH", "length_ang": 1.653, "bond_order": 0.78, "charge": -0.9, "hydrogen_bonds_accepted": 1, "angle_from_the_leaving_atom": 49}, {"atoms": "Si2–Si3", "group": "SiH₃", "length_ang": 2.344, "bond_order": 0.95, "charge": 0.36, "angle_from_the_leaving_atom": 151}, {"atoms": "Si2–Si4", "group": "SiH₃", "length_ang": 2.354, "bond_order": 0.94, "charge": 0.33, "angle_from_the_leaving_atom": 69}, {"atoms": "Si2–O6", "group": "O(N)", "length_ang": 1.691, "bond_order": 0.68, "charge": -0.63, "hydrogen_bonds_accepted": 1, "angle_from_the_leaving_atom": 98}]}, {"point": "saddle 3", "what": "Between the two ends of its descents, H11 moves from O1 to Si5.", "unstable_mode_per_cm": "995i", "that_mode_mostly_changes": ["O1–H11", "Si5–H11"], "free_energy_at_25_C_kJ_per_mol": {"ωB97M-V": 10.8, "PBE0-D3(BJ)": 19.6, "r²SCAN-D4": 9.3, "LC-ωPBE-D3(BJ)": 31.9, "ωB97M-V in C-PCM": 6.0}, "energy_without_thermal_terms_by_ωB97M-V_kJ_per_mol": -50.3, "centre": "Si2", "centre's_charge": 1.01, "centre's_neighbours": [{"atoms": "Si2–Si5", "group": "SiH₃, which leaves", "length_ang": 3.976, "bond_order": 0, "charge": -0.04}, {"atoms": "Si2–O1", "group": "OH", "length_ang": 1.632, "bond_order": 0.85, "charge": -0.95, "hydrogen_bonds_accepted": 1, "angle_from_the_leaving_atom": 46}, {"atoms": "Si2–Si3", "group": "SiH₃", "length_ang": 2.347, "bond_order": 0.94, "charge": 0.34, "angle_from_the_leaving_atom": 150}, {"atoms": "Si2–Si4", "group": "SiH₃", "length_ang": 2.358, "bond_order": 0.92, "charge": 0.31, "angle_from_the_leaving_atom": 72}, {"atoms": "Si2–O6", "group": "O(N)", "length_ang": 1.699, "bond_order": 0.66, "charge": -0.63, "hydrogen_bonds_accepted": 1, "angle_from_the_leaving_atom": 99}], "other_changing_bonds": [{"atoms": "O1–H11", "length_ang": 1.192, "bond_order": 0.43}, {"atoms": "Si5–H11", "length_ang": 1.887, "bond_order": 0.49}]}, {"point": "the products' complex", "molecules": "Si₃H₈NO₂⁻ + SiH₄ + 3 H₂O", "free_energy_at_25_C_kJ_per_mol": {"ωB97M-V": -92.1, "PBE0-D3(BJ)": -68.2, "r²SCAN-D4": -81.4, "LC-ωPBE-D3(BJ)": -75.9, "ωB97M-V in C-PCM": -90.1}, "energy_without_thermal_terms_by_ωB97M-V_kJ_per_mol": -159.5, "centre": "Si2", "centre's_charge": 1.06, "centre's_neighbours": [{"atoms": "Si2–Si5", "group": "SiH₄, which leaves", "length_ang": 4.145, "bond_order": 0, "charge": 0.58}, {"atoms": "Si2–O1", "group": "O", "length_ang": 1.596, "bond_order": 0.97, "charge": -1.05, "hydrogen_bonds_accepted": 2}, {"atoms": "Si2–Si3", "group": "SiH₃", "length_ang": 2.364, "bond_order": 0.91, "charge": 0.3}, {"atoms": "Si2–Si4", "group": "SiH₃", "length_ang": 2.375, "bond_order": 0.89, "charge": 0.26}, {"atoms": "Si2–O6", "group": "O(N)", "length_ang": 1.705, "bond_order": 0.65, "charge": -0.66, "hydrogen_bonds_accepted": 0}]}], "barrier": {"at_25_C_kJ_per_mol": {"ωB97M-V": 36.3, "PBE0-D3(BJ)": 52.8, "r²SCAN-D4": 52.1, "LC-ωPBE-D3(BJ)": 56.2, "ωB97M-V in C-PCM": 35.2}, "range_over_the_methods_kJ_per_mol": 21.0, "that_range_as_percent_of_ωB97M-V's_barrier": 58, "by_ωB97M-V_it_runs": "from the reactants' complex to saddle 2", "its_parts_by_ωB97M-V_kJ_per_mol": {"energy_in_a_vacuum": 31.5, "the_continuum": 10.9, "zero_point_energy": -7.0, "thermal_enthalpy": 0.2, "minus_T_times_entropy": 0.6}, "the_same_rise_by_the_structures'_B3LYP-D4_kJ_per_mol": 59.8}, "rates": [{"celsius": 25, "barrier_by_ωB97M-V_kJ_per_mol": 36.3, "log10_of_the_rate_per_second_with_1_mol_per_L_of_etchant": {"ωB97M-V": 6.4, "PBE0-D3(BJ)": 3.6, "r²SCAN-D4": 3.7, "LC-ωPBE-D3(BJ)": 2.9, "ωB97M-V in C-PCM": 6.6}, "log10_of_the_dilute_rate_constant_from_the_separate_reactants_by_ωB97M-V_L_per_mol_s": 9.1}, {"celsius": 80, "barrier_by_ωB97M-V_kJ_per_mol": 36.2, "log10_of_the_rate_per_second_with_1_mol_per_L_of_etchant": {"ωB97M-V": 7.5, "PBE0-D3(BJ)": 5.1, "r²SCAN-D4": 5.2, "LC-ωPBE-D3(BJ)": 4.6, "ωB97M-V in C-PCM": 7.5}}], "net_reaction": {"about": "That bond's reaction with the neutral reagent, between separate molecules in the continuum with no explicit water, each at 1 mol/L but for water, which is pure. Against eight measured equilibria, ωB97M-V's net reactions are 28 kJ/mol (109%) too favourable for the four in which HF replaces a borate's OH, and 6 (47%) off on average for the rest.", "smiles": "NO + O[Si]([SiH3])([SiH3])[SiH3] >> NO[Si](O)([SiH3])[SiH3] + [SiH4]", "free_energy_at_25_C_kJ_per_mol": {"ωB97M-V": -92.2, "PBE0-D3(BJ)": -67.5, "r²SCAN-D4": -83.7, "LC-ωPBE-D3(BJ)": -75.7, "CCSD(T)": -87.1, "ωB97M-V in C-PCM": -93.4}, "energy_without_thermal_terms_by_ωB97M-V_kJ_per_mol": -88.9}, "starts_in_the_search": 9040, "series": ["Si–SiH₃, with OH or SiH₃ on the centre, in which what changes is the number of SiH₃ groups on the centre", "Si(OH)–SiH₃, with SiH₃ or GeH₃ on the centre, in which what changes is the number of GeH₃ groups on the centre", "M(OH) with three M′H₃ groups, one of which leaves, in which what changes is the elements M and M′", "Si(SiH₃)(OH)R–SiH₃, in which what changes is the group R on the centre", "Si(SiH₃)₂(OH)–SiH₃ with each etchant"], "structures_ang": {"the separate cluster": ["O 1.769 0.957 -0.796", "Si 0.400 0.199 -0.180", "Si 0.738 -2.098 -0.523", "Si 0.139 0.630 2.121", "Si -1.545 0.896 -1.312", "H 1.812 1.925 -0.749", "H 1.955 -2.570 0.191", "H -0.440 -2.839 0.001", "H 0.890 -2.403 -1.970", "H 1.317 0.153 2.893", "H -0.026 2.088 2.373", "H -1.073 -0.075 2.619", "H -1.761 2.358 -1.143", "H -2.724 0.178 -0.758", "H -1.449 0.602 -2.767"], "the reactants' complex": ["O -0.316 0.040 0.863", "Si -0.573 0.551 -0.657", "Si -2.471 1.943 -0.843", "Si 1.225 1.797 -1.547", "Si -0.929 -1.225 -2.171", "O -0.061 -2.542 1.047", "N 1.278 -2.844 0.655", "O 3.220 -0.809 0.931", "O 1.632 1.103 2.271", "O -2.187 0.571 2.673", "H -0.130 -1.535 1.009", "H -3.720 1.245 -0.424", "H -2.349 3.170 -0.004", "H -2.661 2.386 -2.254", "H 1.602 2.934 -0.660", "H 0.847 2.370 -2.871", "H 2.447 0.972 -1.753", "H 0.233 -2.156 -2.234", "H -1.146 -0.694 -3.547", "H -2.128 -2.035 -1.814", "H 1.221 -3.259 -0.281", "H 1.578 -3.602 1.276", "H 2.517 -1.502 0.812", "H 2.760 -0.081 1.403", "H 1.724 2.027 1.995", "H 0.856 0.746 1.739", "H -2.972 0.075 2.401", "H -1.496 0.353 1.983"], "saddle 1": ["O 0.561 1.824 -0.274", "Si -0.413 0.590 -0.879", "Si -0.701 1.507 -3.068", "Si 0.410 -1.527 -1.474", "Si -2.617 0.442 -0.089", "O -0.080 -0.181 1.294", "N 0.117 0.955 2.142", "O 3.268 0.951 -0.202", "O -1.300 -2.101 2.593", "O 2.373 -1.133 1.455", "H 0.537 1.789 0.735", "H -1.642 0.690 -3.896", "H 0.557 1.610 -3.873", "H -1.276 2.888 -3.048", "H 1.832 -1.471 -1.917", "H -0.382 -2.004 -2.647", "H 0.310 -2.580 -0.427", "H -2.995 -0.968 0.205", "H -2.779 1.227 1.168", "H -3.640 0.961 -1.046", "H -0.767 1.141 2.628", "H 0.790 0.690 2.870", "H 2.382 1.351 -0.329", "H 3.071 0.163 0.353", "H -0.833 -1.366 2.082", "H -0.599 -2.529 3.104", "H 1.408 -0.858 1.360", "H 2.409 -2.061 1.182"], "intermediate 1": ["O -0.339 0.324 1.802", "Si -0.272 0.596 0.107", "Si -2.563 1.509 0.307", "Si -0.969 -0.799 -1.670", "Si 0.592 2.647 -0.655", "O 1.371 -0.325 0.086", "N 2.221 -0.089 1.224", "O 0.704 -3.007 0.591", "O -1.436 -2.159 2.279", "O 2.912 -0.327 -2.130", "H 0.584 0.140 2.107", "H -3.155 2.112 -0.933", "H -2.689 2.597 1.334", "H -3.588 0.496 0.735", "H -1.969 -1.796 -1.185", "H 0.053 -1.572 -2.436", "H -1.690 0.053 -2.662", "H -0.052 3.009 -1.952", "H 2.068 2.684 -0.882", "H 0.286 3.766 0.285", "H 2.871 0.658 0.955", "H 2.791 -0.934 1.321", "H 0.981 -2.099 0.335", "H -0.060 -2.848 1.186", "H -2.287 -2.200 1.817", "H -1.129 -1.228 2.157", "H 2.455 -0.876 -2.784", "H 2.310 -0.333 -1.340"], "saddle 2": ["O 0.272 0.028 -1.033", "Si -0.346 0.877 0.279", "Si -2.044 2.380 -0.333", "Si -0.933 -0.574 2.042", "Si -2.825 -1.045 -1.438", "O 0.900 1.912 0.739", "N 2.133 1.294 1.156", "O 2.701 0.839 -2.168", "O 2.633 -1.445 1.798", "O 1.710 -2.370 -0.701", "H -0.534 -0.403 -1.451", "H -1.873 3.681 0.379", "H -2.006 2.655 -1.793", "H -3.383 1.847 0.026", "H -0.719 -2.001 1.691", "H -0.156 -0.269 3.274", "H -2.372 -0.382 2.365", "H -3.886 -0.311 -2.245", "H -3.665 -1.321 -0.199", "H -2.976 -2.415 -2.091", "H 2.463 1.886 1.924", "H 2.782 1.456 0.377", "H 1.830 0.546 -1.824", "H 3.308 0.128 -1.915", "H 2.353 -1.894 0.972", "H 2.399 -0.501 1.626", "H 1.201 -1.538 -0.829", "H 1.034 -3.060 -0.626"], "intermediate 2": ["O -0.786 -0.719 0.911", "Si -0.108 0.774 1.122", "Si -1.612 2.059 2.379", "Si 2.090 0.621 1.949", "Si 1.543 -2.794 0.143", "O 0.142 1.550 -0.361", "N -1.087 2.041 -0.953", "O 1.449 0.018 -2.294", "O -2.661 -1.164 -1.065", "O -1.171 -0.347 -3.296", "H -0.092 -1.459 0.682", "H -3.023 1.767 2.017", "H -1.350 3.509 2.174", "H -1.438 1.760 3.827", "H 2.521 1.962 2.436", "H 3.052 0.182 0.906", "H 2.152 -0.325 3.094", "H 2.715 -3.061 1.077", "H 2.367 -2.326 -1.059", "H 1.316 -4.223 -0.331", "H -1.205 1.481 -1.805", "H -0.848 2.986 -1.266", "H 1.740 -0.786 -1.824", "H 1.102 0.602 -1.585", "H -2.030 -1.021 -0.321", "H -2.849 -2.115 -1.052", "H -1.684 -0.678 -2.525", "H -0.244 -0.294 -2.979"], "saddle 3": ["O -0.544 -0.568 1.152", "Si -0.090 0.974 0.871", "Si -1.591 2.449 1.910", "Si 2.178 1.328 1.413", "Si 1.797 -2.524 0.752", "O -0.078 1.345 -0.786", "N -1.407 1.517 -1.337", "O 1.260 -0.488 -2.384", "O -2.460 -1.762 -0.343", "O -1.317 -1.547 -2.896", "H 0.341 -1.358 1.030", "H -2.994 1.963 1.829", "H -1.523 3.803 1.295", "H -1.249 2.591 3.353", "H 2.489 2.785 1.375", "H 3.100 0.643 0.467", "H 2.470 0.837 2.786", "H 1.562 -4.019 0.723", "H 2.994 -2.443 1.674", "H 2.493 -2.343 -0.587", "H -1.531 0.720 -1.971", "H -1.319 2.342 -1.938", "H 1.700 -1.095 -1.763", "H 0.886 0.220 -1.813", "H -3.253 -1.207 -0.311", "H -1.800 -1.295 0.234", "H -1.715 -1.633 -2.001", "H -0.400 -1.236 -2.734"], "the products' complex": ["O 0.809 -0.136 -0.801", "Si 0.194 1.008 0.125", "Si -1.204 2.508 -1.052", "Si -0.920 0.162 2.045", "Si -2.337 -1.944 -1.310", "O 1.336 2.134 0.705", "N 2.326 1.599 1.606", "O 0.679 0.138 -3.419", "O 2.515 -1.148 2.413", "O 1.557 -2.445 0.123", "H -1.358 -2.863 -0.682", "H -1.870 3.479 -0.137", "H -0.449 3.301 -2.064", "H -2.282 1.780 -1.777", "H -0.922 -1.324 2.116", "H -0.324 0.671 3.313", "H -2.347 0.598 2.047", "H -1.821 -1.470 -2.617", "H -2.583 -0.787 -0.420", "H -3.615 -2.669 -1.525", "H 2.277 2.201 2.435", "H 3.225 1.815 1.164", "H -0.183 -0.229 -3.666", "H 0.722 0.026 -2.420", "H 2.187 -1.676 1.650", "H 2.409 -0.210 2.120", "H 1.232 -1.561 -0.254", "H 0.750 -2.957 0.282"]}, "run_times": ["search by a learned potential (OrbMol-v2) plus a model of solvation (28 atoms): 761 s on 32 vCPUs (AMD EPYC).", "convergence of saddles, with the descents to their ends, by B3LYP-D4 in C-PCM water, in PySCF, 4 runs (28 atoms): 688 to 1,504 s each on 8 vCPUs (AMD EPYC, Intel Xeon).", "relaxation of the lowest candidates by B3LYP-D4 in C-PCM water, in PySCF, 4 runs (28 atoms): 385 to 545 s each on 8 vCPUs (AMD EPYC).", "vibrations by B3LYP-D4 in C-PCM water, in PySCF, 7 runs (28 atoms): 416 to 791 s each on 32 vCPUs (AMD EPYC, Intel Xeon).", "def2-TZVPD single points in PySCF, in four functionals in SMD water, and in ωB97M-V also in C-PCM and a vacuum, 14 runs (5 to 28 atoms): 28 to 1,407 s each on 4 vCPUs (AMD EPYC, Intel Xeon).", "search by a learned potential (OrbMol-v2) plus a model of solvation, 3 runs (13 to 15 atoms): 21 to 217 s each on 16 vCPUs (AMD EPYC).", "relaxation of the lowest candidates by B3LYP-D4 in C-PCM water, in PySCF, 5 runs (5 to 15 atoms): 15 to 196 s each on 4 vCPUs (AMD EPYC, Intel Xeon).", "vibrations by B3LYP-D4 in C-PCM water, in PySCF, 2 runs (15 atoms): 125 to 131 s each on 16 vCPUs (AMD EPYC).", "vibrations by B3LYP-D4 in C-PCM water, in PySCF, 3 runs (5 to 13 atoms): 13 to 181 s each on 4 vCPUs (AMD EPYC).", "search by a learned potential (OrbMol-v2) plus a model of solvation, 2 runs (5 atoms): 16 to 72 s each on 4 vCPUs (AMD EPYC)."]}